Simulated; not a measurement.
{"material": "amorphous SiO₂/largely crystalline HfO₂ with an oxide layer of 50% La and 50% Pa", "family": "dipole layers between amorphous silica and largely crystalline hafnia", "design": {"dopant": "La", "codopant": "Pa", "share": 50}, "added_cations_1e14_per_cm2": {"La": 3.63, "Pa": 3.63}, "method": "Learned potentials made this structure. NEP89 quenched the two films, and PET-MAD relaxed them, and then, with every mass set to 25 u, melted the middle of the stack at 5000 K, held it at 3200 K for 4.5 ps, cooled it to 1400 K in 9 ps and then to 100 K, and relaxed it. r²SCAN at 500 eV (PAW, Γ point, dipole correction) then relaxed it for up to 12 steps, towards 0.12 eV/Å. Atoms tagged 0 stayed where the potentials put them, and those tagged 2 moved as one body. The undoped stacks' and crystalline oxides' values were calculated beforehand in the DFT code, with the same PAW files. A threshold shift is the vacuum step of a blank, which is the same stack with a layer of HfO₂, less this stack's.", "check_against_measurements": "This method missed its check: for six elements, differences between mean shifts were 0.32 V off, where 0.25 was allowed and predicting no change gives 0.44. That supports a large change's direction, and not its size. The other quantities are unchecked. No measured shift was compared for Pa.", "limits": "There is no silicon channel, gate metal or fixed charge, and the layer was put at the interface by hand. The potentials have no explicit long-range electrostatics. PET-MAD's energies favour large dipoles more than r²SCAN's do, so it probably exaggerates differences between layers. The slab's free faces can set its gap. The melt's height is fixed by an assumed volume for each oxide, which the added thickness mostly repeats.", "note": "This is one small glass. Its step scatters from glass to glass by 0.6 to 1.2 V, depending on the layer, so only the mean of many is a prediction. A state's shares are as the DFT code divides it among the atoms, and another division would give other shares.", "zero_of_the_shifts": "The blank only adds HfO₂ to HfO₂, which should shift nothing, yet its vacuum step lies 0.26 ± 0.05 V from that of the stack with no layer, for an unknown cause. So the zero of these shifts is unsure by about that much, and those from the blank were mostly more negative than the measured ones.", "threshold_shift_of_all_cells_V": {"mean": -0.387, "standard_error": 0.07, "cells": 128, "mean_from_the_stack_with_no_layer": -0.122}, "r2SCAN": {"vacuum_step_hafnia_less_silica_eV": -0.668, "slab_gap_eV": 3.136, "highest_filled_state_shares": {"Si": 0.0, "O": 0.95, "Hf": 0.04, "La": 0.0, "Pa": 0.0}, "lowest_empty_state_shares": {"Si": 0.0, "O": 0.09, "Hf": 0.0, "La": 0.0, "Pa": 0.9}, "threshold_shift_V": -1.353, "largest_force_left_eV_per_angstrom": 0.047, "dopants": {"La": {"effective_coordination_number": 5.51, "oxygen_bond_angstrom": 2.442, "share_of_its_oxygens_on_Si": 0.5, "share_of_its_oxygens_on_Hf": 0.44}, "Pa": {"effective_coordination_number": 5.87, "oxygen_bond_angstrom": 2.207, "share_of_its_oxygens_on_Si": 0.1, "share_of_its_oxygens_on_Hf": 0.7}}, "Si_O_Si_bridges": 42, "oxygens_on_one_Si": 11, "O_O_bonds": 0}, "structure_from_the_learned_potentials": {"cell_angstrom": [10.5, 10.5, 29.0], "elements": "Si O O Si O O Si O O O O O O O O O O O Si Si O Si O O O O Si Si O O Si O O Si Si O Si O Si Si O O O O Si Si O O O O O O O Si Si O O O Si Si Si O O Si O O O Si O O O Si O Hf Hf O Hf O O O Hf O O Hf O O O O O O Hf Hf Hf O O O O Hf O Hf Hf O O Hf Hf O O Hf O Hf Hf O Hf O Hf O Hf O O O O O Hf O O Hf O O O Hf O O O O O O O O O O O Hf O Hf O La O O O O O O O O O O O Pa La Pa La O O O La O Pa Pa", "tags": "110110010111001001101111011001000100010100000111100100100011011010001010111222122112212221121211222211121221122221121111221122121121211221221112111111111111111111111111", "positions_angstrom": [[4.88, 7.454, 10.378], [3.704, 6.834, 9.443], [6.627, 9.704, 5.169], [8.219, 0.479, 11.404], [8.241, 10.054, 14.899], [6.718, 4.893, 7.363], [4.509, 2.993, 8.076], [5.932, 2.808, 8.791], [7.6, 8.615, 7.461], [2.078, 0.144, 11.64], [5.485, 6.376, 11.369], [7.226, 10.391, 12.563], [5.556, 5.339, 5.026], [1.045, 4.351, 5.686], [3.838, 9.86, 9.67], [8.348, 3.036, 8.026], [1.243, 9.675, 5.3], [6.978, 4.671, 10.053], [0.128, 5.343, 10.64], [0.204, 8.68, 6.076], [0.267, 1.607, 18.017], [7.003, 0.301, 14.174], [0.736, 2.218, 12.71], [0.387, 6.592, 9.612], [4.457, 6.346, 7.145], [7.704, 10.308, 9.953], [3.337, 7.502, 13.084], [7.862, 9.688, 6.246], [9.864, 2.401, 5.989], [1.491, 4.261, 10.524], [4.021, 10.445, 8.185], [7.293, 3.114, 5.578], [2.915, 6.08, 5.052], [0.558, 3.21, 9.582], [3.371, 5.82, 8.208], [4.822, 3.277, 6.496], [7.117, 3.914, 8.606], [1.331, 8.854, 10.021], [1.555, 5.878, 5.942], [5.991, 4.788, 11.4], [3.652, 4.265, 8.625], [3.831, 10.454, 5.065], [1.917, 5.953, 7.523], [3.85, 1.557, 8.275], [6.113, 4.17, 6.024], [0.655, 1.038, 11.629], [6.153, 8.204, 9.677], [2.227, 8.517, 13.651], [5.447, 0.033, 14.728], [1.891, 1.73, 5.918], [5.171, 9.845, 7.204], [0.572, 1.695, 10.131], [8.015, 0.734, 6.734], [0.844, 2.901, 6.423], [2.646, 9.454, 10.71], [9.223, 9.119, 5.568], [2.683, 10.059, 7.35], [0.941, 3.118, 8.036], [0.126, 8.143, 9.165], [7.591, 8.873, 9.141], [2.395, 0.167, 5.863], [10.124, 5.506, 12.119], [6.884, 1.951, 14.35], [8.362, 2.306, 6.555], [3.735, 8.323, 11.484], [4.749, 7.971, 5.146], [0.517, 7.113, 5.685], [4.431, 6.442, 5.531], [9.047, 8.253, 9.568], [0.293, 8.938, 7.683], [9.762, 4.18, 9.816], [5.069, 9.499, 5.605], [1.526, 4.439, 14.489], [6.722, 2.167, 19.86], [9.172, 7.476, 18.588], [3.78, 9.151, 22.155], [4.897, 7.403, 22.444], [6.262, 0.4, 23.916], [10.426, 9.167, 18.263], [3.778, 5.656, 22.155], [4.895, 0.402, 22.441], [5.401, 1.925, 18.433], [0.319, 3.911, 20.188], [7.56, 9.145, 23.544], [3.78, 2.154, 22.153], [2.417, 7.504, 20.058], [9.03, 5.649, 22.156], [6.306, 2.146, 21.958], [8.704, 0.396, 23.966], [5.393, 5.88, 18.178], [1.368, 5.832, 16.265], [2.312, 9.15, 23.548], [1.182, 5.772, 19.858], [3.456, 3.904, 23.968], [7.714, 7.37, 20.047], [2.705, 9.242, 18.155], [8.704, 3.894, 23.965], [4.894, 3.904, 22.441], [8.709, 7.398, 23.972], [7.557, 2.145, 23.542], [3.893, 0.438, 18.708], [4.586, 7.504, 14.089], [2.897, 5.325, 18.982], [2.309, 2.152, 23.543], [3.847, 7.401, 18.603], [1.013, 3.902, 23.917], [9.031, 9.145, 22.155], [1.301, 9.165, 19.76], [2.873, 2.401, 18.961], [10.148, 7.397, 22.447], [10.144, 3.897, 22.442], [1.06, 9.14, 21.964], [7.56, 5.646, 23.544], [10.324, 0.394, 20.287], [6.503, 9.11, 19.794], [3.461, 7.404, 23.974], [1.118, 2.038, 19.809], [10.341, 7.411, 20.321], [0.252, 7.182, 15.464], [5.145, 0.278, 20.339], [6.308, 9.144, 21.96], [6.268, 7.398, 23.918], [4.936, 2.137, 15.166], [2.814, 3.778, 16.564], [6.263, 3.9, 23.916], [2.309, 5.652, 23.547], [9.832, 2.411, 15.312], [1.056, 2.146, 21.96], [5.217, 3.942, 20.24], [9.138, 0.277, 18.572], [6.307, 5.647, 21.959], [3.751, 1.055, 16.625], [1.057, 5.646, 21.962], [8.176, 4.681, 15.272], [7.94, 9.111, 18.22], [3.455, 0.403, 23.966], [9.029, 2.145, 22.152], [2.371, 0.333, 20.111], [1.018, 7.397, 23.923], [1.014, 0.402, 23.917], [7.705, 0.376, 20.041], [6.666, 5.64, 19.766], [5.166, 7.399, 20.291], [10.145, 0.396, 22.442], [3.099, 2.042, 14.172], [3.46, 9.335, 15.61], [8.061, 1.908, 17.944], [5.734, 3.61, 16.415], [0.229, 4.197, 16.929], [8.307, 2.06, 11.478], [8.171, 5.806, 17.977], [0.459, 6.41, 18.097], [5.125, 9.111, 18.283], [4.546, 4.041, 14.191], [6.875, 4.733, 12.75], [7.711, 3.892, 19.652], [9.85, 0.002, 11.809], [4.251, 3.864, 18.133], [10.308, 9.117, 14.443], [2.84, 3.906, 12.902], [5.995, 5.557, 14.883], [1.262, 0.116, 15.458], [4.619, 3.899, 11.5], [2.871, 6.044, 12.602], [8.946, 3.551, 13.139], [3.084, 6.91, 16.702], [1.321, 2.221, 15.819], [8.676, 3.767, 17.018]]}, "structure_after_r2SCAN": {"cell_angstrom": [10.5, 10.5, 29.0], "elements": "Si O O Si O O Si O O O O O O O O O O O Si Si O Si O O O O Si Si O O Si O O Si Si O Si O Si Si O O O O Si Si O O O O O O O Si Si O O O Si Si Si O O Si O O O Si O O O Si O Hf Hf O Hf O O O Hf O O Hf O O O O O O Hf Hf Hf O O O O Hf O Hf Hf O O Hf Hf O O Hf O Hf Hf O Hf O Hf O Hf O O O O O Hf O O Hf O O O Hf O O O O O O O O O O O Hf O Hf O La O O O O O O O O O O O Pa La Pa La O O O La O Pa Pa", "tags": "110110010111001001101111011001000100010100000111100100100011011010001010111222122112212221121211222211121221122221121111221122121121211221221112111111111111111111111111", "positions_angstrom": [[4.927, 7.475, 10.308], [3.721, 6.846, 9.418], [6.627, 9.704, 5.169], [8.299, 0.488, 11.233], [8.36, 9.971, 14.644], [6.718, 4.893, 7.363], [4.509, 2.993, 8.076], [5.925, 2.83, 8.807], [7.6, 8.615, 7.461], [2.114, 0.114, 11.616], [5.562, 6.403, 11.278], [7.288, 10.337, 12.327], [5.556, 5.339, 5.026], [1.045, 4.351, 5.686], [3.849, 9.861, 9.657], [8.348, 3.036, 8.026], [1.243, 9.675, 5.3], [7.093, 4.733, 9.995], [0.172, 5.365, 10.592], [0.204, 8.68, 6.076], [0.6, 1.514, 17.592], [7.135, 0.246, 13.932], [0.78, 2.165, 12.681], [0.403, 6.569, 9.521], [4.457, 6.346, 7.145], [7.791, 10.358, 9.776], [3.435, 7.44, 12.918], [7.862, 9.688, 6.246], [9.864, 2.401, 5.989], [1.54, 4.281, 10.485], [4.021, 10.445, 8.185], [7.293, 3.114, 5.578], [2.915, 6.08, 5.052], [0.595, 3.21, 9.582], [3.371, 5.82, 8.208], [4.822, 3.277, 6.496], [7.117, 3.914, 8.606], [1.357, 8.808, 10.019], [1.555, 5.878, 5.942], [6.102, 4.842, 11.312], [3.652, 4.265, 8.625], [3.831, 10.454, 5.065], [1.917, 5.953, 7.523], [3.85, 1.557, 8.275], [6.113, 4.17, 6.024], [0.704, 1.008, 11.583], [6.179, 8.257, 9.632], [2.287, 8.428, 13.436], [5.584, -0.0, 14.465], [1.891, 1.73, 5.918], [5.171, 9.845, 7.204], [0.683, 1.694, 10.1], [8.015, 0.734, 6.734], [0.844, 2.901, 6.423], [2.672, 9.425, 10.693], [9.223, 9.119, 5.568], [2.683, 10.059, 7.35], [0.941, 3.118, 8.036], [0.137, 8.133, 9.151], [7.629, 8.877, 9.107], [2.395, 0.167, 5.863], [10.175, 5.611, 12.053], [7.043, 1.898, 14.066], [8.362, 2.306, 6.555], [3.809, 8.313, 11.406], [4.749, 7.971, 5.146], [0.517, 7.113, 5.685], [4.431, 6.442, 5.531], [9.061, 8.224, 9.573], [0.293, 8.938, 7.683], [9.793, 4.156, 9.851], [5.069, 9.499, 5.605], [1.674, 4.299, 14.222], [7.061, 2.051, 19.419], [9.491, 7.404, 18.19], [4.162, 9.067, 21.731], [5.28, 7.319, 22.019], [6.645, 0.316, 23.492], [10.746, 9.076, 17.831], [4.161, 5.572, 21.731], [5.278, 0.318, 22.017], [5.69, 1.85, 18.038], [0.645, 3.826, 19.798], [7.943, 9.061, 23.12], [4.162, 2.07, 21.729], [2.749, 7.438, 19.64], [9.413, 5.565, 21.731], [6.689, 2.062, 21.533], [9.088, 0.312, 23.542], [5.686, 5.81, 17.718], [1.627, 5.716, 15.936], [2.695, 9.066, 23.124], [1.512, 5.692, 19.465], [3.838, 3.82, 23.543], [8.06, 7.309, 19.658], [3.004, 9.177, 17.742], [9.087, 3.81, 23.541], [5.277, 3.82, 22.017], [9.092, 7.314, 23.548], [7.94, 2.061, 23.118], [4.204, 0.369, 18.34], [4.706, 7.504, 13.881], [3.218, 5.275, 18.59], [2.692, 2.068, 23.119], [4.16, 7.325, 18.194], [1.396, 3.818, 23.493], [9.414, 9.061, 21.73], [1.62, 9.084, 19.345], [3.202, 2.343, 18.659], [10.532, 7.313, 22.023], [10.528, 3.813, 22.018], [1.443, 9.057, 21.54], [7.943, 5.562, 23.12], [10.665, 0.306, 19.856], [6.836, 9.03, 19.374], [3.844, 7.32, 23.55], [1.434, 1.958, 19.408], [10.693, 7.344, 19.905], [0.428, 7.035, 15.169], [5.513, 0.21, 19.919], [6.691, 9.06, 21.536], [6.65, 7.314, 23.493], [5.097, 2.119, 14.858], [3.076, 3.693, 16.26], [6.646, 3.816, 23.491], [2.692, 5.568, 23.123], [9.861, 2.435, 15.124], [1.439, 2.062, 21.535], [5.578, 3.888, 19.812], [9.447, 0.179, 18.159], [6.69, 5.563, 21.535], [3.934, 1.06, 16.306], [1.44, 5.562, 21.537], [8.316, 4.714, 15.045], [8.245, 9.025, 17.795], [3.838, 0.319, 23.542], [9.412, 2.061, 21.727], [2.696, 0.244, 19.712], [1.401, 7.313, 23.498], [1.397, 0.318, 23.493], [8.056, 0.265, 19.651], [6.99, 5.597, 19.323], [5.522, 7.296, 19.851], [10.528, 0.312, 22.018], [3.282, 2.006, 13.837], [3.582, 9.344, 15.321], [8.338, 1.788, 17.603], [5.987, 3.541, 16.09], [0.498, 4.068, 16.622], [8.401, 2.06, 11.304], [8.429, 5.779, 17.603], [0.74, 6.295, 17.725], [5.425, 9.043, 17.881], [4.659, 4.076, 13.948], [6.98, 4.792, 12.652], [8.023, 3.813, 19.126], [9.903, -0.026, 11.671], [4.534, 3.78, 17.785], [10.431, 8.966, 14.17], [3.019, 3.852, 12.651], [6.12, 5.604, 14.781], [1.369, 0.116, 15.092], [4.774, 3.902, 11.306], [2.974, 5.99, 12.436], [9.037, 3.57, 12.981], [3.337, 6.827, 16.321], [1.449, 2.187, 15.476], [8.895, 3.711, 16.725]]}, "run_times": ["melt and quench of 2 cells with the learned potential PET-MAD, 64 runs (168 atoms): 1,933 to 6,230 s each on 4 vCPUs (AMD EPYC, Intel Xeon).", "r²SCAN relaxation, 128 runs (168 atoms): 371 to 2,107 s each on 16 vCPUs (AMD EPYC, Intel Xeon).", "HSE06 single point, 4 runs (168 atoms): 621 to 896 s each on 16 vCPUs (AMD EPYC, Intel Xeon)."]}